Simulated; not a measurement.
{"series": "Core levels after adsorption of the methylchlorosilanes on amorphous InGaZnO₄ with 6.9 OH per nm²", "what_changes": "the number of Cl", "about": "These values are gathered from the members' own records, and the series may have further members that aren't given here. A pair of members is compared in the methods that have both. The methods disagree on it if two put it in opposite orders, each by more than any stated margin, and it's otherwise too close to tell if one is within that margin. Signs are counted likewise. A percentage is null where the mean size is within the margin. Agreement between methods doesn't show that they're right.", "quantities": [{"quantity": "Si 2p3/2 binding energy from the clean face's vacuum level, in eV", "methods_and_checks": ["Plane-wave PAW DFT in VASP 6.6.1, as the difference of total energies with and without a core hole, corrected on a surface for the hole's periodic images. Each functional takes the same structure, which r²SCAN+rVV10 in our DFT code relaxed, mostly from a learned potential's proposal. Each element's binding energies are tied to one measured line, so the functionals' agreement on their size shows little, and it's their changes between members that test them. The runs have a frozen core, and on our test molecules r²SCAN's 2p shifts of Al, Si, P and S were on average 6 to 7% larger than all-electron PySCF's, by up to 0.6 eV, and some metals' were off by as large a share or more. A small shift whose initial- and final-state parts nearly cancel can be off by a larger one. A member with unlike atoms of an element gives the sort that its note names. Unless the quantity names an element, that atom can be of another element from one member to the next, as the one that binds comes first. Outside metals each face has its own zero, its vacuum level, so a change of binding energy between faces includes that of their potentials, and spectra wouldn't show it as it stands. Members can differ in their site and coverage, and their own records have the known errors."], "members": [{"member": "SiMe3Cl", "note": "2p3/2 of Si in SiMe3Cl, bonded to 3 C, and to O of the surface; its own record has a doubt; its sort is unchecked against measurements", "r²SCAN": 105.78, "HSE06": 105.88, "PBEsol": 105.66}, {"member": "SiCl4", "note": "2p3/2 of Si in SiCl4, bonded to 4 Cl, and to 2 O of the surface; its sort is unchecked against measurements", "r²SCAN": 108.29, "HSE06": 108.44, "PBEsol": 107.97}], "agreement": {"margin": 0.1, "all methods": {"on_each_member's_sign": {"agree": 2, "disagree": 0}, "on_each_pair's_order": {"agree": 1, "disagree": 0}}, "HSE06 against r²SCAN": {"on_each_member's_sign": {"agree": 2, "disagree": 0}, "on_each_pair's_order": {"agree": 1, "disagree": 0}, "mean_difference": 0.125, "mean_absolute_difference_as_percent_of_the_mean_size": 0.1, "mean_absolute_difference_in_changes_between_members_as_percent_of_their_mean_size": 2.0}, "PBEsol against r²SCAN": {"on_each_member's_sign": {"agree": 2, "disagree": 0}, "on_each_pair's_order": {"agree": 1, "disagree": 0}, "mean_difference": -0.22, "mean_absolute_difference_as_percent_of_the_mean_size": 0.2, "mean_absolute_difference_in_changes_between_members_as_percent_of_their_mean_size": 8.0}}}, {"quantity": "shift of the named atom's line from the free molecule's, in eV", "methods_and_checks": ["Plane-wave PAW DFT in VASP 6.6.1, as the difference of total energies with and without a core hole, corrected on a surface for the hole's periodic images. Each functional takes the same structure, which r²SCAN+rVV10 in our DFT code relaxed, mostly from a learned potential's proposal. Each element's binding energies are tied to one measured line, so the functionals' agreement on their size shows little, and it's their changes between members that test them. The runs have a frozen core, and on our test molecules r²SCAN's 2p shifts of Al, Si, P and S were on average 6 to 7% larger than all-electron PySCF's, by up to 0.6 eV, and some metals' were off by as large a share or more. A small shift whose initial- and final-state parts nearly cancel can be off by a larger one. A member with unlike atoms of an element gives the sort that its note names. Unless the quantity names an element, that atom can be of another element from one member to the next, as the one that binds comes first. Outside metals each face has its own zero, its vacuum level, so a change of binding energy between faces includes that of their potentials, and spectra wouldn't show it as it stands. Members can differ in their site and coverage, and their own records have the known errors."], "members": [{"member": "SiMe3Cl", "note": "2p3/2 of Si in SiMe3Cl, bonded to 3 C, and to O of the surface; counted from free SiMe3Cl's Si bonded to 3 C and Cl; its own record has a doubt; its sort is unchecked against measurements", "r²SCAN": -1.13, "HSE06": -1.07, "PBEsol": -1.23}, {"member": "SiCl4", "note": "2p3/2 of Si in SiCl4, bonded to 4 Cl, and to 2 O of the surface; counted from free SiCl4's Si bonded to 4 Cl; its sort is unchecked against measurements", "r²SCAN": -1.91, "HSE06": -1.83, "PBEsol": -2.02}], "agreement": {"margin": 0.1, "all methods": {"on_each_member's_sign": {"agree": 2, "disagree": 0}, "on_each_pair's_order": {"agree": 1, "disagree": 0}}, "HSE06 against r²SCAN": {"on_each_member's_sign": {"agree": 2, "disagree": 0}, "on_each_pair's_order": {"agree": 1, "disagree": 0}, "mean_difference": 0.07, "mean_absolute_difference_as_percent_of_the_mean_size": 4.6, "mean_absolute_difference_in_changes_between_members_as_percent_of_their_mean_size": 2.6}, "PBEsol against r²SCAN": {"on_each_member's_sign": {"agree": 2, "disagree": 0}, "on_each_pair's_order": {"agree": 1, "disagree": 0}, "mean_difference": -0.105, "mean_absolute_difference_as_percent_of_the_mean_size": 6.9, "mean_absolute_difference_in_changes_between_members_as_percent_of_their_mean_size": 1.3}}}, {"quantity": "Cl 2p3/2 binding energy from the clean face's vacuum level, in eV", "methods_and_checks": ["Plane-wave PAW DFT in VASP 6.6.1, as the difference of total energies with and without a core hole, corrected on a surface for the hole's periodic images. Each functional takes the same structure, which r²SCAN+rVV10 in our DFT code relaxed, mostly from a learned potential's proposal. Each element's binding energies are tied to one measured line, so the functionals' agreement on their size shows little, and it's their changes between members that test them. The runs have a frozen core, and on our test molecules r²SCAN's 2p shifts of Al, Si, P and S were on average 6 to 7% larger than all-electron PySCF's, by up to 0.6 eV, and some metals' were off by as large a share or more. A small shift whose initial- and final-state parts nearly cancel can be off by a larger one. A member with unlike atoms of an element gives the sort that its note names. Unless the quantity names an element, that atom can be of another element from one member to the next, as the one that binds comes first. Outside metals each face has its own zero, its vacuum level, so a change of binding energy between faces includes that of their potentials, and spectra wouldn't show it as it stands. Members can differ in their site and coverage, and their own records have the known errors."], "members": [{"member": "SiMe3Cl", "note": "2p3/2 of Cl in SiMe3Cl (which has no bond to the surface); its own record has a doubt; its sort is unchecked against measurements", "r²SCAN": 202.4, "HSE06": 202.39, "PBEsol": 202.46}, {"member": "SiCl4", "note": "2p3/2 of Cl in SiCl4, bonded to Si, and to Zn of the surface; its sort is unchecked against measurements", "r²SCAN": 203.55, "HSE06": 203.57, "PBEsol": 203.5}], "agreement": {"margin": 0.1, "all methods": {"on_each_member's_sign": {"agree": 2, "disagree": 0}, "on_each_pair's_order": {"agree": 1, "disagree": 0}}, "HSE06 against r²SCAN": {"on_each_member's_sign": {"agree": 2, "disagree": 0}, "on_each_pair's_order": {"agree": 1, "disagree": 0}, "mean_difference": 0.005, "mean_absolute_difference_as_percent_of_the_mean_size": 0.0, "mean_absolute_difference_in_changes_between_members_as_percent_of_their_mean_size": 2.6}, "PBEsol against r²SCAN": {"on_each_member's_sign": {"agree": 2, "disagree": 0}, "on_each_pair's_order": {"agree": 1, "disagree": 0}, "mean_difference": 0.005, "mean_absolute_difference_as_percent_of_the_mean_size": 0.0, "mean_absolute_difference_in_changes_between_members_as_percent_of_their_mean_size": 9.6}}}, {"quantity": "shift from the substrate's own line, of a surface atom that the species has changed, in eV", "methods_and_checks": ["Plane-wave PAW DFT in VASP 6.6.1, as the difference of total energies with and without a core hole, corrected on a surface for the hole's periodic images. Each functional takes the same structure, which r²SCAN+rVV10 in our DFT code relaxed, mostly from a learned potential's proposal. Each element's binding energies are tied to one measured line, so the functionals' agreement on their size shows little, and it's their changes between members that test them. The runs have a frozen core, and on our test molecules r²SCAN's 2p shifts of Al, Si, P and S were on average 6 to 7% larger than all-electron PySCF's, by up to 0.6 eV, and some metals' were off by as large a share or more. A small shift whose initial- and final-state parts nearly cancel can be off by a larger one. A member with unlike atoms of an element gives the sort that its note names. Unless the quantity names an element, that atom can be of another element from one member to the next, as the one that binds comes first. Outside metals each face has its own zero, its vacuum level, so a change of binding energy between faces includes that of their potentials, and spectra wouldn't show it as it stands. Members can differ in their site and coverage, and their own records have the known errors."], "members": [{"member": "SiMe3Cl", "note": "1s of surface O bonded to H and Ga, and to Si of the species; its own record has a doubt; its sort is unchecked against measurements", "r²SCAN": 2.91, "HSE06": 2.94, "PBEsol": 2.74}, {"member": "SiCl4", "note": "2p3/2 of surface Zn bonded to 4 O, and to Cl of the species; its sort is unchecked against measurements", "r²SCAN": 0.25, "HSE06": 0.25, "PBEsol": 0.21}], "agreement": {"margin": 0.1, "all methods": {"on_each_member's_sign": {"agree": 2, "disagree": 0}, "on_each_pair's_order": {"agree": 1, "disagree": 0}}, "HSE06 against r²SCAN": {"on_each_member's_sign": {"agree": 2, "disagree": 0}, "on_each_pair's_order": {"agree": 1, "disagree": 0}, "mean_difference": 0.015, "mean_absolute_difference_as_percent_of_the_mean_size": 0.9, "mean_absolute_difference_in_changes_between_members_as_percent_of_their_mean_size": 1.1}, "PBEsol against r²SCAN": {"on_each_member's_sign": {"agree": 2, "disagree": 0}, "on_each_pair's_order": {"agree": 1, "disagree": 0}, "mean_difference": -0.105, "mean_absolute_difference_as_percent_of_the_mean_size": 6.6, "mean_absolute_difference_in_changes_between_members_as_percent_of_their_mean_size": 4.9}}}]}